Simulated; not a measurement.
{"formula": "Ni2TaAl", "space_group": "Fm-3m", "property": "an error bar on a formation energy", "method": {"name": "BEEF-vdW's ensemble, starting from the crystal as relaxed in r²SCAN", "program": "VASP 6.6.1", "settings": {"compare": "elements"}, "run_in": "BEEF-vdW", "as_run": ["Energies in BEEF-vdW, by VASP. Each spread is one standard deviation over its ensemble of functionals, with the structures and densities held.", "The crystal was relaxed again in BEEF-vdW, without spin, as its ground state had no moments, and its volume grew by 3.4%."], "by_quantity": ["formation energy: BEEF-vdW, with its ensemble's spread"], "in_general": "The crystal, its elements and competing phases are relaxed in BEEF-vdW, which has an ensemble of variants (Wellendorff et al., 2012). All variants are GGAs with the same dispersion, so their spread misses shared errors. Of our 124 nonmagnetic compounds, 65% had a measured enthalpy within one spread. BEEF-vdW's formation enthalpies averaged 0.18 eV per atom too shallow for insulators, 0.12 for carbides, nitrides and borides, and about right for intermetallics. VASP gives the energies, their parts, forces and stresses, and ASE makes the ensemble's members from the parts. Our own scripts step the structures to their minima, take differences between phases, and work out the members' spread and shares."}, "notes": ["Energies in BEEF-vdW, by VASP. Each spread is one standard deviation over its ensemble of functionals, with the structures and densities held.", "It wasn't set against any competing phase."], "values": {"formation_energy_in_BEEF-vdW_in_eV_per_atom": -0.455, "spread_of_the_formation_energy_over_BEEF-vdW's_ensemble_in_eV_per_atom": 0.036}, "structure": {"cell": {"a": 5.935}, "sites": [["Ni", "8c", 0.25, 0.25, 0.25], ["Ta", "4a", 0, 0, 0], ["Al", "4b", 0.5, 0.5, 0.5]], "relaxed_in": "r²SCAN", "starting_structure": "a calculated one from the Materials Project"}, "notes_on_the_results": {"notes": ["The crystal was relaxed again in BEEF-vdW, without spin, as its ground state had no moments, and its volume grew by 3.4%.", "Formation energy: −0.455 eV per atom, with a spread of 0.036, from ferromagnetic fcc Ni (space group Fm-3m), bcc Ta (space group Im-3m) and fcc Al (space group Fm-3m)."], "on_the_method": {"uncertainty_of_the_calculation": {"formation energy": "0.04 eV per atom"}}}, "run_times": {"this_calculation": ["VASP, BEEF-vdW single point (4 atoms, 5×5×5 k-mesh, light settings): 13 s on 16 vCPUs (Intel Xeon).", "The learned potential PET-OMat, finite-difference Hessian to precondition DFT's relaxation, 2 runs (4 atoms): 8 to 9 s each on 4 vCPUs (Intel Xeon).", "VASP, BEEF-vdW relaxation, 2 runs (4 atoms, 3 steps): 45 s (7×7×7 k-mesh) and 1.8 min (2,000 k-points) on 16 vCPUs (Intel Xeon).", "VASP, BEEF-vdW single point with its error ensemble, 4 runs: from 16 s (1 atom, 19×19×19 k-mesh) to 2.7 min (4 atoms, 2,000 k-points) on 16 vCPUs (AMD EPYC), summing to 4.1 min.", "Together these used 1.8 vCPU-hours."]}}